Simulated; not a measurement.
{"formula": "KNaThF6", "space_group": "P-3", "property": "phonon spectrum", "method": {"name": "harmonic phonons by finite displacements in r²SCAN", "program": "The DFT code for the forces and phonopy 4.13 for the interpolation, with our own scripts for the force constants and sums", "known_error": "In our tests of r²SCAN on insulators without moments, the highest optical frequency at Γ, without any longitudinal shift, was typically 1.3% from the measured one (91 crystals) and the entropy at 298 K 1.2% (62), with nine in ten within about 6 and 4%, but one soft polar mode was 30% too low."}, "notes": ["The force constants are from frozen waves at 4 distinct wavevectors, on a superlattice that is at least 12 Å across.", "The LO–TO splitting is from Born charges and ε∞ found by perturbation theory with r²SCAN.", "The optical frequencies at Γ are without the shift of the longitudinal modes.", "The sums over the modes are given whether or not the crystal survives to each temperature, and leave out anharmonicity and thermal expansion.", "An instability between the calculated wavevectors could be missed, as could a weak one to a uniform strain.", "The Debye temperature is that of a Debye spectrum with the same mean frequency, and can lie far from the usual one, which rests on the sound waves.", "The dispersion's lines are in the reciprocal axes of the conventional cell, and run from Γ up to the wave that doubles the primitive cell. A point with * is interpolated, which is least sure for the lowest branches, and can make a real mode imaginary. At ζ = 0 the longitudinal modes have their shift for that direction.", "The vibrations are calculated without spin–orbit coupling, which can shift them with such heavy atoms.", "The remaining notes are on the crystal's structure and ground state.", "The gap of a halide in r²SCAN is typically 25 to 35% too narrow, by our tests.", "With spin–orbit coupling a gap in r²SCAN is usually too narrow, so it needn't be nearer the real one than the gap without."], "values": {"has_imaginary_modes": false, "highest_frequency_cm-1": 482, "optical_frequencies_at_gamma_cm-1": [85, 103, 103, 103, 114, 114, 120, 120, 129, 141, 144, 144, 150, 150, 154, 159, 163, 163, 178, 181, 181, 198, 198, 201, 201, 202, 239, 241, 249, 249, 251, 251, 272, 280, 280, 285, 285, 306, 306, 319, 319, 330, 330, 346, 349, 349, 355, 355, 359, 461, 480], "highest_longitudinal_frequency_at_gamma_cm-1": 482, "frequencies_at_zone_boundary_cm-1": {"A": [29, 29, 54, 83, 83, 106, 110, 114, 120, 120, 137, 137, 141, 141, 145, 146, 146, 149, 161, 161, 163, 180, 180, 180, 197, 197, 197, 203, 203, 247, 248, 248, 251, 251, 277, 279, 283, 283, 284, 285, 305, 305, 319, 319, 335, 335, 340, 340, 350, 359, 359, 456, 461, 482], "M": [49, 55, 67, 76, 87, 92, 100, 101, 103, 105, 113, 126, 127, 138, 146, 147, 153, 157, 161, 161, 166, 170, 186, 191, 192, 198, 201, 205, 219, 219, 229, 232, 248, 262, 270, 278, 285, 298, 299, 302, 311, 318, 323, 329, 329, 336, 341, 354, 357, 359, 370, 408, 472, 477], "L": [53, 61, 64, 83, 87, 94, 96, 98, 112, 115, 120, 124, 132, 137, 139, 145, 154, 156, 158, 161, 166, 168, 187, 189, 191, 197, 203, 204, 216, 219, 227, 234, 252, 262, 267, 268, 287, 291, 301, 302, 311, 316, 323, 323, 333, 338, 350, 351, 357, 358, 385, 396, 472, 477]}, "dispersion_cm-1": {"(ζ, 0, 0)": {"ζ = 0": [0, 0, 0, 85, 103, 103, 103, 114, 114, 120, 120, 129, 141, 144, 144, 150, 150, 154, 159, 163, 163, 178, 181, 185, 199, 201, 201, 202, 239, 241, 241, 249, 249, 251, 264, 272, 280, 285, 285, 292, 306, 319, 319, 326, 330, 330, 346, 349, 355, 355, 359, 447, 461, 480], "ζ = 1/4*": [30, 32, 55, 81, 97, 99, 102, 103, 111, 114, 120, 125, 132, 136, 142, 150, 153, 155, 159, 161, 166, 175, 182, 186, 195, 197, 201, 211, 225, 228, 238, 240, 249, 260, 265, 274, 283, 288, 296, 297, 309, 321, 322, 325, 331, 335, 345, 352, 352, 358, 361, 427, 468, 479], "ζ = 1/2": [49, 55, 67, 76, 87, 92, 100, 101, 103, 105, 113, 126, 127, 138, 146, 147, 153, 157, 161, 161, 166, 170, 186, 191, 192, 198, 201, 205, 219, 219, 229, 232, 248, 262, 270, 278, 285, 298, 299, 302, 311, 318, 323, 329, 329, 336, 341, 354, 357, 359, 370, 408, 472, 477]}, "(ζ, ζ, 0)": {"ζ = 0": [0, 0, 0, 85, 103, 103, 103, 114, 114, 120, 120, 129, 141, 144, 144, 150, 150, 154, 159, 163, 163, 178, 181, 185, 199, 201, 201, 202, 239, 241, 241, 249, 249, 251, 264, 272, 280, 285, 285, 292, 306, 319, 319, 326, 330, 330, 346, 349, 355, 355, 359, 447, 461, 480], "ζ = 1/3*": [60, 60, 70, 77, 85, 89, 89, 98, 98, 100, 108, 131, 131, 137, 146, 147, 147, 166, 166, 170, 170, 177, 179, 179, 187, 195, 195, 207, 219, 219, 228, 230, 255, 255, 278, 278, 289, 289, 297, 311, 316, 316, 322, 322, 332, 344, 344, 345, 364, 365, 365, 403, 473, 473], "ζ = 1/2": [49, 55, 67, 76, 87, 92, 100, 101, 103, 105, 113, 126, 127, 138, 146, 147, 153, 157, 161, 161, 166, 170, 186, 191, 192, 198, 201, 205, 219, 219, 229, 232, 248, 262, 270, 278, 285, 298, 299, 302, 311, 318, 323, 329, 329, 336, 341, 354, 357, 359, 370, 408, 472, 477]}, "(0, 0, ζ)": {"ζ = 0": [0, 0, 0, 89, 103, 103, 103, 114, 114, 120, 120, 129, 144, 144, 148, 150, 150, 154, 163, 163, 171, 178, 181, 181, 199, 199, 201, 201, 202, 239, 249, 249, 251, 251, 272, 276, 280, 280, 285, 298, 306, 306, 319, 319, 330, 330, 346, 349, 349, 355, 355, 456, 461, 482], "ζ = 1/4*": [19, 19, 36, 91, 91, 95, 108, 119, 119, 124, 127, 127, 143, 143, 148, 149, 149, 150, 162, 162, 167, 179, 181, 181, 197, 197, 199, 202, 202, 243, 249, 249, 251, 251, 273, 277, 281, 281, 284, 293, 306, 306, 319, 319, 332, 332, 345, 345, 348, 357, 357, 456, 461, 482], "ζ = 1/2": [29, 29, 54, 83, 83, 106, 110, 114, 120, 120, 137, 137, 141, 141, 145, 146, 146, 149, 161, 161, 163, 180, 180, 180, 197, 197, 197, 203, 203, 247, 248, 248, 251, 251, 277, 279, 283, 283, 284, 285, 305, 305, 319, 319, 335, 335, 340, 340, 350, 359, 359, 456, 461, 482]}}, "density_of_states": {"bin_width_cm-1": 25, "percent_of_modes": [0, 2, 3, 7, 8, 9, 10, 9, 6, 5, 6, 7, 7, 8, 6, 1, 1, 0, 2, 2]}, "mean_frequency_cm-1": 222, "mean_frequency_by_element_cm-1": {"K": 135, "Na": 178, "Th": 133, "F": 259}, "debye_temperature_of_the_mean_frequency_K": 426, "widest_gap_cm-1": 8, "branch_groups": [{"branches": 51, "range_cm-1": [0, 385], "kinetic_energy_percent": {"F": 65, "K": 12, "Na": 12, "Th": 11}}, {"branches": 3, "range_cm-1": [393, 482], "kinetic_energy_percent": {"F": 93}}], "zero_point_energy_meV_per_atom": 41.3, "vibrational_free_energy_meV_per_atom": {"50 K": 41, "100 K": 38, "200 K": 24, "298 K": -1, "600 K": -117, "1000 K": -329}, "vibrational_entropy_J_per_K_mol_atoms": {"50 K": 2.4, "100 K": 8.2, "200 K": 19.6, "298 K": 28.0, "600 K": 44.4, "1000 K": 57.0}, "isochoric_heat_capacity_J_per_K_mol_atoms": {"50 K": 4.9, "100 K": 12.4, "200 K": 19.8, "298 K": 22.3, "600 K": 24.2, "1000 K": 24.7}, "isochoric_specific_heat_at_298_K_J_per_g_K": 0.492, "mean_on_site_force_constant_N_per_m": {"K": 46, "Na": 50, "Th": 370, "F": 86}, "rms_displacement_along_one_axis_at_298_K_Å": {"K": 0.123, "Na": 0.141, "Th": 0.083, "F": 0.119}, "rms_displacement_along_one_axis_at_0_K_Å": {"K": 0.059, "Na": 0.071, "Th": 0.029, "F": 0.066}, "rms_displacement_by_axis_at_298_K_Å": {"K": {"c": 0.111, "perpendicular to c": 0.129}, "Na": {"c": 0.178, "perpendicular to c": 0.118}, "Th": {"c": 0.082, "perpendicular to c": 0.083}, "F": {"c": 0.121, "perpendicular to c": 0.119}}}, "structure": {"cell": {"a": 6.288, "c": 7.864}, "sites": [["K", "2d", "1/3", "2/3", 0.1096], ["Na", "2c", 0, 0, 0.2657], ["Th", "2d", "1/3", "2/3", 0.6234], ["F", "6g", 0.0774, 0.3875, 0.4011], ["F", "6g", 0.1052, 0.381, 0.8247]], "relaxed_in": "r²SCAN", "starting_structure": "a measured one from the Crystallography Open Database"}, "ground_state": {"method": "r²SCAN", "program": "dft", "energy_above_hull_meV_per_atom": 0, "magnetic_order": "none"}, "notes_on_the_results": {"notes": ["The zone's boundary is listed only where a wave doubles the cell. The softest mode there has 66% of its kinetic energy on Th and 26% on F, and moves the atoms mostly perpendicular to c."]}, "run_times": {"this_property": ["r²SCAN single point (18 atoms, 4×4×4 k-mesh): 13 s on 4 vCPUs (AMD EPYC).", "r²SCAN single point, 81 runs: from 10 s (18 atoms, 4×4×4 k-mesh) to 25 s (36 atoms, 32 k-points) on 16 vCPUs (AMD EPYC), summing to 26 min.", "r²SCAN DFPT permittivity and Born charges with their ground state (18 atoms, 36 k-points, further k-points of its own for the field's response): 12 s on 16 vCPUs (AMD EPYC).", "phonopy, phonon spectrum and thermal properties from given force constants (18 atoms): 7 s on 4 vCPUs (AMD EPYC).", "phonopy, phonon density of states from given force constants (18 atoms): 4 s on 4 vCPUs (AMD EPYC).", "phonopy, phonon dispersion from given force constants (18 atoms): 2 s on 4 vCPUs (AMD EPYC).", "Together these used 7.0 vCPU-hours."]}}